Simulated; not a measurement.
{"formula": "SrCu3Hf4O12", "space_group": "Im-3", "property": "relaxed structure and formation energy", "method": {"name": "r²SCAN+U (U = 3 eV on Cu)", "program": "dft", "known_error": "On oxides, oxysalts and halides of mono- and divalent Cu in our tests, each left out of the fit of its elements' energies, it missed measured formation enthalpies by 0.02 eV per atom on average. Its competing phases and elements may have used any of our builds. Put on one zero, their energies agreed within 0.13 meV per atom in nine of ten, but about one magnetic run in fifty ended in another state."}, "notes": ["A learned potential took the relaxation's first steps, and DFT finished it. No distortion of lower symmetry was looked for, except any that an order of spins or orbitals brings, so the crystal may be unstable against one.", "The values with spin–orbit coupling rest on a further run, with no atom moved and the spins started along c. All the others leave it out.", "The hull is built from a list of measured and predicted phases of these elements, in the same method. Most of those were relaxed by a learned potential and then loosely by DFT, which in a few left the potential's cell as it was.", "The energies of the metals with a U, and of O₂, F₂ and Cl₂, each have a shift that is fitted to measured formation enthalpies.", "The formation energy is relative to fcc Sr (ferromagnetic in r²SCAN, unlike the real metal; the moments lower that metal by about 8 meV per Sr atom), Cu's fitted energy, hcp Hf and O₂'s fitted energy.", "Our list of phases has no other structure of this formula, so none was compared.", "Its gap is called direct or indirect in the zone of the magnetic cell, which is twice as large as the crystal's primitive cell and folds its bands.", "In our tests on ten oxides and oxychlorides of divalent Cu, the gap in r²SCAN with a U missed measured ones by 0.4 eV on average, and was from 1.0 too narrow to 0.4 too wide.", "r²SCAN+U can choose the wrong magnetic order, or give one to a crystal that really has none."], "caution": "Some of these results are doubtful; see the notes after them.", "values": {"formation_energy_eV_per_atom": -2.894, "energy_above_hull_meV_per_atom": 40, "band_gap_eV": 2.23, "gap_is_direct": false, "least_direct_gap_eV": 2.32, "density_g_per_cm3": 8.41, "volume_Å3_per_atom": 11.69, "magnetic_order": "antiferromagnetic", "kind_of_order_is_decided_in_this_method": true, "net_moment_μB_per_formula_unit": 0.0, "formation_energy_with_spin_orbit_eV_per_atom": -2.892, "band_gap_with_spin_orbit_eV": 2.22, "dimensions_of_bonding": 3, "is_polar": false, "nearest_neighbours_Å": {"Cu–O": 1.99, "Hf–O": 2.09, "Sr–O": 2.74}, "neighbours": {"Sr": "12 O at 2.74 Å [SrO₁₂ icosahedron]", "Cu": "4 O at 1.99 Å [CuO₄ square, angles 84 to 96°]", "Hf": "6 O at 2.09 Å [HfO₆ octahedron]", "O": "1 Cu at 1.99 Å, 2 Hf at 2.09 Å and 1 Sr at 2.74 Å"}, "shortest_distances_of_other_pairs_Å": {"Sr–Hf": 3.36, "Cu–Hf": 3.36, "Sr–Cu": 3.88, "Cu–Cu": 3.88, "Hf–Hf": 3.88}, "lowest_mixture_of_other_formulas": [{"formula": "HfO2", "space_group": "P2_1/c", "share_of_atoms": 0.45, "formation_energy_eV_per_atom": -3.9, "structure_is_from": "the Materials Project"}, {"formula": "CuO", "space_group": "C2/c", "share_of_atoms": 0.3, "formation_energy_eV_per_atom": -0.813, "structure_is_from": "the Materials Project"}, {"formula": "SrHfO3", "space_group": "Pnma", "share_of_atoms": 0.25, "formation_energy_eV_per_atom": -3.741, "structure_is_from": "the Materials Project"}], "energy_above_that_mixture_meV_per_atom": 40}, "structure": {"cell": {"a": 7.763}, "sites": [["Sr", "2a", 0, 0, 0], ["Cu", "6b", 0, 0.5, 0.5], ["Hf", "8c", 0.25, 0.25, 0.25], ["O", "24g", 0, 0.171, 0.3088]], "relaxed_in": "r²SCAN+U (U = 3 eV on Cu)", "before_relaxation": {"source": "a calculated one from the Alexandria database", "space_group": "Im-3", "cell": {"a": 7.808}, "sites": [["Sr", "2a", 0, 0, 0], ["Cu", "6b", 0, 0.5, 0.5], ["Hf", "8c", 0.25, 0.25, 0.25], ["O", "24g", 0, 0.1712, 0.3074]]}}, "notes_on_the_results": {"notes": ["Through its 12 O, Sr shares faces with 8 Hf, and edges with 6 Cu. Through its 4 O, Cu shares edges with 2 Sr, and corners with 8 Hf. Through its 6 O, Hf shares faces with 2 Sr, and corners with 6 Cu and 6 Hf (Hf–O–Hf 137°).", "Occupations of the d shells' natural orbitals, out of 1 for each spin, with U = 3 eV on Cu: Cu, majority 1.00 × 3, 0.99, 0.98 and minority 1.00 × 3, 0.98, 0.34.", "The electrons with a U may settle in several states, and this is the lowest that a search found in this cell."]}, "run_times": {"relaxation_and_ground_state": ["The learned potential PET-MAD, first guess at the structure, which DFT may not use (20 atoms): 11 s on 4 vCPUs (AMD EPYC).", "r²SCAN+U single point, 10 runs: from 6 s (20 atoms, 3×3×3 k-mesh, light settings) to 41 s (40 atoms, 16 k-points, spin-polarised, light settings) on 4 vCPUs (AMD EPYC), summing to 3.1 min.", "r²SCAN+U single point, 2 runs (spin-polarised): 10 s (20 atoms, 6×6×6 k-mesh) and 23 s (40 atoms, 108 k-points) on 16 vCPUs (AMD EPYC).", "r²SCAN+U search for the lowest filling of the orbitals, 2 runs (spin-polarised, light settings): 13 s (20 atoms, 3×3×3 k-mesh) and 26 s (40 atoms, 2×2×2 k-mesh) on 4 vCPUs (AMD EPYC).", "r²SCAN+U relaxation (20 atoms, 4×4×4 k-mesh, spin-polarised, 5 steps): 10 s on 16 vCPUs (AMD EPYC).", "r²SCAN+U single point with band energies, 3 runs (40 atoms, spin-polarised): from 20 s (3×3×3 k-mesh, bands at 10 k-points) to 48 s (108 k-points, bands at 34 k-points) on 16 vCPUs (AMD EPYC), summing to 1.8 min.", "r²SCAN+U+SOC single point with band energies (40 atoms, 3×3×3 k-mesh, bands at 10 k-points): 91 s on 16 vCPUs (AMD EPYC).", "Together these used 80 vCPU-minutes."]}}